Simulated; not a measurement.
{"formula": "LiEr2(SO4)2F3", "space_group": "Pbcn", "property": "electric field gradients and quadrupole couplings", "method": {"name": "r²SCAN", "program": "our DFT code", "known_error": "In our tests on 74 crystals, 83 quadrupole couplings of various elements lay typically 10% from the measured ones, and within 25% four times in five, though small ones can be far off."}, "notes": ["The gradients are for atoms at rest. Vzz is the tensor's principal value of largest size. A coupling is the size of eQVzz/h, for the isotope's tabulated quadrupole moment Q (Stone, IAEA, INDC(NDS)-0833, 2021). A site's number counts its element's sites in the structure's order.", "Any hyperfine field from the 4f moments of Er is left out.", "The remaining notes are on the crystal's structure and ground state.", "Er is calculated as trivalent, with its 4f electrons held in the core, so their moment and levels are left out. Its PAW file is pslibrary's, regenerated with an added f projector that was set by agreement with VASP.", "The gap in r²SCAN is usually too narrow, but the 4f levels that are left out, above all Pr's and Tb's, can really lie inside a wide gap, and make the real one narrower still."], "caution": "Some of these results are doubtful; see the notes after them.", "values": {"sites": {"Li": {"Vzz_1e21_V_per_m2": 0.093, "asymmetry": 0.65, "Vzz_axis": "at 90° to its shortest bond (to F)", "isotope": "7Li", "quadrupole_coupling_size_MHz": 0.09, "highest_NQR_line_MHz": 0.048}, "Er": {"Vzz_1e21_V_per_m2": null}, "S": {"Vzz_1e21_V_per_m2": -0.71, "asymmetry": 0.91, "isotope": "33S", "quadrupole_coupling_size_MHz": 1.19, "highest_NQR_line_MHz": 0.674}, "O1": {"Vzz_1e21_V_per_m2": 14.0, "asymmetry": 0.14, "isotope": "17O", "quadrupole_coupling_size_MHz": 8.67, "highest_NQR_line_MHz": 2.59}, "O2": {"Vzz_1e21_V_per_m2": 13.9, "asymmetry": 0.18, "isotope": "17O", "quadrupole_coupling_size_MHz": 8.6, "highest_NQR_line_MHz": 2.56}, "O3": {"Vzz_1e21_V_per_m2": 14.0, "asymmetry": 0.05, "isotope": "17O", "quadrupole_coupling_size_MHz": 8.68, "highest_NQR_line_MHz": 2.6}, "O4": {"Vzz_1e21_V_per_m2": 14.1, "asymmetry": 0.01, "isotope": "17O", "quadrupole_coupling_size_MHz": 8.74, "highest_NQR_line_MHz": 2.62}, "F1": {"Vzz_1e21_V_per_m2": -4.28, "asymmetry": 0.02}, "F2": {"Vzz_1e21_V_per_m2": -4.19, "asymmetry": 0.54}}}, "structure": {"cell": {"a": 14.578, "b": 6.334, "c": 8.08}, "sites": [["Li", "4c", 0, 0.1278, 0.25], ["Er", "8d", 0.1005, 0.3927, 0.633], ["S", "8d", 0.164, 0.1053, 0.9928], ["O", "8d", 0.1094, 0.2405, 0.1076], ["O", "8d", 0.1129, 0.0952, 0.472], ["O", "8d", 0.1765, 0.2107, 0.8329], ["O", "8d", 0.2456, 0.4394, 0.5642], ["F", "4c", 0, 0.8257, 0.25], ["F", "8d", 0.0508, 0.4663, 0.3746]], "relaxed_in": "r²SCAN", "starting_structure": "a calculated one from the Materials Project"}, "ground_state": {"method": "r²SCAN", "program": "our DFT code", "energy_above_hull_meV_per_atom": 0, "magnetic_order_without_4f_moments": "none"}, "notes_on_the_results": {"notes": ["In 10²¹ V/m², Vzz comes out as +11.1 (asymmetry 0.69) at Er. That isn't given as a value, since the 4f electrons are frozen as a round shell, which leaves out their own gradient.", "Where the asymmetry is near 1, Vzz's sign and axis say little."]}, "run_times": {"this_property": ["Our DFT code, r²SCAN single point with electric field gradients (64 atoms, 60 k-points): 32 s on 16 vCPUs (AMD EPYC)."]}}